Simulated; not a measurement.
{"material": "P6₃/mmc Ti₂GaN(0001) on P2₁/c Pd₇Se₂(100)", "family": "joints between two conductors", "design": {"substrate": "Pd7Se2", "film": "Ti2GaN", "fit": 1}, "method": "One abrupt interface between two stoichiometric slabs in vacuum, at 0 K, with the film strained to the substrate. Indices are on the axes of each space group's standard setting. Each crystal was relaxed beforehand in r²SCAN+rVV10 in VASP. The learned potential PET-MAD ranked its faces and endings, and with D3 chose the arrangement, and but for magnetic metals and some other magnets set the film's thinning and inner displacements and each slab's far face, which DFT holds as they are. r²SCAN+rVV10 in our DFT code (PAW, 480 eV, dipole correction) relaxed up to 6 Å on each side of the interface, and the same atoms of each slab alone, for up to three pairs of endings. The values are those of the pair with the highest work of separation less the cost of its two cuts, which is the potential's less what the bare slabs gain in DFT.", "check_against_measurements": {"summary": "The works were compared with published values for 30 pairs. The 6 pairs of solid elements, whose values rest on estimated surface energies, were 0.27 J/m² off (root mean square), but the 24 of a metal on a carbide, nitride or boride, mostly measured as liquid drops and then raised by 28% (the median by which the solid metals' calculated surface energies exceed their liquids' measured surface tensions), were 1.3 J/m² too high on average, and their differences hardly beat predicting none (1.15 against 1.26 J/m²). The work functions of 41 faces, nearly all of elements, were 0.31 eV off, and 0.11 eV too low on average. Works between other compounds, and the distance, are unchecked. About a fifth of the library was added after this comparison: most of its magnets, ordered alloys and semimetals, every crystal of over 24 atoms, and those with Pr, Nd or a noble gas.", "properties": {"work of separation": {"bar": "missed, with an error in a change of 1.18 J/m², against a bar of 0.45 and 1.44 for predicting no change", "least_change_taken_as_resolved": "1.45 J/m²"}, "contact potential": {"bar": "missed, with an error in a change of 0.41 eV, against a bar of 0.30 and 0.82 for predicting no change", "least_change_taken_as_resolved": "0.45 eV"}}}, "warnings": ["Nothing tests how far the two crystals would react in time, or whether this interface could be grown. Other faces, endings or oxygen contents can give very different values."], "caution": "Some of these results are doubtful; see the notes after them.", "substrate": {"formula": "Pd7Se2", "space_group": "P2_1/c", "lattice_lengths_A": [5.568, 5.364, 9.458], "face": "(100)", "cells_in_the_ending": 1, "outer_planes_before_relaxing": "Pd₂, Pd₂ at 0.3 Å, Pd₂Se₂ at 1.4 Å, Pd₂ at 2.5 Å", "on_the_relaxed_bare_face": "each element's outermost atom lies at a depth of 0.0 Å for Se and 0.7 Å for Pd", "bare_work_function_eV": 5.13}, "film": {"formula": "Ti2GaN", "space_group": "P6_3/mmc", "lattice_lengths_A": [2.993, 2.993, 13.243], "face": "(0001)", "cells_in_the_ending": 1, "outer_planes_before_relaxing": "Ti, N at 1.2 Å, Ti at 2.3 Å", "on_the_relaxed_bare_face": "each element's outermost atom lies at a depth of 0.0 Å for Ti, 1.1 Å for N and 4.4 Å for Ga", "note": "The lattice lengths are the unstrained crystal's, and the bare levels the strained film's.", "bare_work_function_eV": 4.87}, "fit": "13 cells of Ti₂GaN(0001) on 2 of Pd₇Se₂(100), with [2-750] along [010], in 101.5 Å² and 212 atoms; the film is strained by +1.2% and −0.6% in the plane and −0.1% along its normal", "values": {"work_of_separation_J_per_m2": 4.36, "shortest_distance_across_A": 2.52, "contact_potential_eV": -0.26}, "standard_errors": {}, "definitions": {"work_of_separation_J_per_m2": "The energy to part the interface into two relaxed slabs, with the film still strained.", "shortest_distance_across_A": "The shortest distance between an atom of the substrate and one of the film.", "contact_potential_eV": "The film's work function less the substrate's, on the bare faces that join."}, "search": ["the learned potential PET-MAD, with D3's dispersion, relaxed 96 placings of 6 pairs of endings, and has a work of separation of 4.93 J/m² for this one", "Pd₇Se₂ ends, before relaxing and in one cell of its face, in Pd₂, Pd₂ at 0.3 Å, Pd₂Se₂ at 1.4 Å, Pd₂ at 2.5 Å", "Ti₂GaN ends, before relaxing and in one cell of its face, in Ti, N at 1.2 Å, Ti at 2.3 Å"], "other_endings": ["in the same DFT with Pd₇Se₂ ending in Pd₂, Pd₂Se₂ at 1.0 Å, Pd₂ at 2.2 Å, Pd₂ at 2.6 Å, which ranks 0.16 J/m² behind: contact potential +0.01 eV and work of separation 4.30 J/m², with a bare work function of 4.86 eV for Pd₇Se₂ and Ti–Pd nearest across (its joined cell's furthest atom, of Se, moved 1.78 Å; less sure, for a rearranged joined cell)", "in the same DFT with Pd₇Se₂ ending in Pd₂Se₂, Pd₂ at 1.2 Å, Pd₂ at 1.6 Å, Pd₂ at 2.0 Å, which ranks 0.31 J/m² behind: contact potential −0.12 eV and work of separation 3.97 J/m², with a bare work function of 4.99 eV for Pd₇Se₂ and Ti–Pd nearest across (its joined cell's furthest atom, of Se, moved 1.28 Å; less sure, for a rearranged joined cell)"], "bonding": "shortest distance across 2.52 Å (Ti–Pd, the film's atom first); contacts within 1.17 times their covalent radii and 0.7 Å of both atoms' shortest: Ti–Pd 35.5 per nm² at 2.52–3.14 Å, Ti–Se 3.9 per nm² at 2.60–2.89 Å", "structure": {"cell_A": [[-10.728, 0.0, 0.0], [-5.364, -9.458, 0.0], [0.0, 0.0, 43.2]], "symbols": "Pd Pd Se Se Pd Pd Pd Pd Pd Pd Se Se Pd Pd Pd Pd Pd Pd Pd Pd Se Se Pd Pd Pd Pd Pd Pd Se Se Pd Pd Pd Pd Pd Pd Pd Pd Se Se Pd Pd Pd Pd Pd Pd Se Se Pd Pd Pd Pd Pd Pd Pd Pd Se Se Pd Pd Pd Pd Pd Pd Se Se Pd Pd Pd Pd Pd Pd Pd Pd Se Se Pd Pd Pd Pd Pd Pd Se Se Pd Pd Pd Pd Pd Pd Pd Pd Se Se Pd Pd Pd Pd Pd Pd Se Se Pd Pd Pd Pd Pd Pd Ga Ti N Ti Ga Ti N Ti Ga Ti N Ti Ga Ti N Ti Ga Ti N Ti Ga Ti N Ti Ga Ti N Ti Ga Ti N Ti Ga Ti N Ti Ga Ti N Ti Ga Ti N Ti Ga Ti N Ti Ga Ti N Ti Ga Ti N Ti Ga Ti N Ti Ga Ti N Ti Ga Ti N Ti Ga Ti N Ti Ga Ti N Ti Ga Ti N Ti Ga Ti N Ti Ga Ti N Ti Ga Ti N Ti Ga Ti N Ti Ga Ti N Ti Ga Ti N Ti", "substrate_atoms": 108, "positions_from_the_learned_potential_A": [[-8.2, -8.83, 7.79], [-10.56, -4.12, 7.78], [-6.63, -2.18, 7.47], [-6.77, -6.9, 7.48], [-8.88, -6.34, 8.67], [-9.89, -1.62, 8.67], [-8.02, -3.68, 8.9], [-10.75, -8.41, 8.9], [-7.2, -1.06, 9.58], [-6.21, -5.79, 9.59], [-9.45, -4.86, 10.53], [-9.33, -0.13, 10.53], [-7.55, -7.89, 10.66], [-5.86, -3.16, 10.67], [-10.15, -7.2, 11.66], [-8.63, -2.47, 11.66], [-5.89, -0.55, 12.02], [-7.52, -5.28, 12.02], [-8.48, -9.34, 12.94], [-10.3, -4.61, 12.94], [-6.59, -2.77, 13.05], [-6.82, -7.49, 13.05], [-8.89, -6.75, 14.17], [-9.89, -2.02, 14.17], [-8.05, -4.01, 14.57], [-10.73, -8.74, 14.57], [-7.2, -1.27, 14.98], [-6.21, -6.0, 14.98], [-9.51, -5.26, 16.1], [-9.27, -0.53, 16.1], [-7.61, -8.15, 16.2], [-5.8, -3.42, 16.2], [-10.2, -7.5, 17.18], [-8.58, -2.77, 17.18], [-5.9, -0.88, 17.53], [-7.52, -5.61, 17.53], [-8.68, -0.17, 18.56], [-10.22, -4.89, 18.44], [-6.63, -3.08, 18.59], [-6.62, -8.11, 18.63], [-8.89, -7.0, 19.57], [-9.99, -2.26, 20.04], [-8.12, -4.28, 20.17], [-10.93, -9.11, 20.15], [-7.36, -1.65, 20.41], [-6.31, -6.41, 20.31], [-9.49, -5.64, 21.7], [-14.62, -8.95, 22.69], [-7.06, -8.22, 22.64], [-5.93, -2.97, 22.56], [-10.1, -7.89, 22.62], [-8.75, -2.55, 22.62], [-6.71, -0.3, 22.67], [-7.31, -5.32, 22.69], [-13.57, -8.83, 7.79], [-5.2, -4.12, 7.78], [-1.27, -2.18, 7.47], [-12.13, -6.9, 7.48], [-14.24, -6.34, 8.67], [-4.53, -1.62, 8.67], [-2.66, -3.68, 8.9], [-5.39, -8.41, 8.9], [-1.84, -1.06, 9.58], [-11.57, -5.79, 9.59], [-4.08, -4.86, 10.53], [-3.96, -0.13, 10.53], [-12.91, -7.89, 10.66], [-11.23, -3.16, 10.67], [-4.78, -7.2, 11.66], [-3.26, -2.47, 11.66], [-0.52, -0.55, 12.02], [-12.89, -5.28, 12.02], [-13.84, -9.34, 12.94], [-4.93, -4.61, 12.94], [-11.95, -2.77, 13.05], [-12.19, -7.49, 13.05], [-14.25, -6.75, 14.17], [-4.52, -2.02, 14.17], [-2.68, -4.01, 14.57], [-5.36, -8.74, 14.57], [-1.84, -1.27, 14.98], [-11.57, -6.0, 14.98], [-4.14, -5.26, 16.1], [-3.91, -0.53, 16.1], [-12.98, -8.15, 16.2], [-11.16, -3.42, 16.2], [-4.83, -7.5, 17.18], [-3.21, -2.77, 17.18], [-0.53, -0.88, 17.53], [-12.88, -5.61, 17.53], [-3.26, -0.22, 18.42], [-4.85, -4.9, 18.43], [-11.81, -3.06, 18.6], [-12.35, -7.84, 18.64], [-14.26, -6.99, 19.92], [-4.6, -2.28, 19.89], [-2.49, -4.36, 20.05], [-5.28, -9.07, 20.56], [-1.97, -1.68, 20.41], [-11.46, -6.36, 20.39], [-4.75, -4.6, 20.95], [-8.6, -9.11, 20.87], [-12.78, -6.77, 22.69], [-11.2, -4.2, 22.51], [-4.8, -6.44, 22.64], [-3.78, -1.2, 22.66], [-11.49, -1.53, 22.71], [-3.1, -3.89, 22.7], [-2.9, -3.93, 35.73], [-2.5, -2.24, 33.57], [-4.15, -2.72, 32.42], [-2.92, -3.93, 31.27], [-2.51, -2.24, 29.14], [-2.92, -3.93, 27.0], [-4.16, -2.72, 25.85], [-2.5, -2.24, 24.71], [-12.8, -6.84, 35.73], [-12.4, -5.15, 33.57], [-3.33, -5.63, 32.42], [-12.82, -6.84, 31.27], [-12.41, -5.15, 29.14], [-12.81, -6.83, 27.01], [-3.33, -5.61, 25.86], [-12.43, -5.13, 24.7], [-6.62, -0.29, 35.73], [-11.58, -8.06, 33.57], [-13.23, -8.54, 32.42], [-6.63, -0.3, 31.27], [-11.58, -8.06, 29.14], [-6.63, -0.3, 27.01], [-13.23, -8.55, 25.87], [-11.59, -8.04, 24.74], [-10.74, -4.66, 35.73], [-10.34, -2.96, 33.57], [-11.99, -3.45, 32.42], [-10.76, -4.66, 31.27], [-10.35, -2.97, 29.14], [-10.75, -4.67, 26.97], [-12.0, -3.44, 25.85], [-10.35, -2.95, 24.71], [-9.92, -7.57, 35.73], [-9.51, -5.87, 33.57], [-11.17, -6.36, 32.42], [-9.93, -7.57, 31.27], [-9.52, -5.88, 29.14], [-9.93, -7.56, 26.98], [-11.16, -6.34, 25.81], [-9.52, -5.87, 24.59], [-3.73, -1.02, 35.73], [-8.69, -8.78, 33.57], [-10.34, -9.27, 32.42], [-3.74, -1.02, 31.27], [-8.7, -8.79, 29.14], [-3.74, -1.02, 27.0], [-10.35, -9.27, 25.86], [-8.69, -8.79, 24.72], [-7.85, -5.38, 35.73], [-7.45, -3.69, 33.57], [-9.1, -4.18, 32.42], [-7.87, -5.39, 31.27], [-7.46, -3.7, 29.14], [-7.89, -5.39, 26.98], [-9.11, -4.18, 25.81], [-7.46, -3.66, 24.71], [-7.03, -8.29, 35.73], [-6.63, -6.6, 33.57], [-8.28, -7.09, 32.42], [-7.04, -8.3, 31.27], [-6.63, -6.61, 29.14], [-7.05, -8.3, 27.0], [-8.3, -7.08, 25.82], [-6.61, -6.62, 24.77], [-11.57, -1.75, 35.73], [-0.44, -0.05, 33.57], [-2.09, -0.54, 32.42], [-11.58, -1.75, 31.27], [-0.44, -0.06, 29.14], [-11.59, -1.75, 27.0], [-2.08, -0.54, 25.85], [-0.42, -0.03, 24.71], [-4.96, -6.11, 35.73], [-4.56, -4.42, 33.57], [-6.22, -4.91, 32.42], [-4.98, -6.12, 31.27], [-4.57, -4.42, 29.14], [-4.98, -6.11, 27.02], [-6.23, -4.9, 25.87], [-4.6, -4.42, 24.71], [-14.87, -9.02, 35.73], [-14.47, -7.33, 33.57], [-5.39, -7.82, 32.42], [-14.88, -9.03, 31.27], [-14.47, -7.33, 29.14], [-14.88, -9.03, 27.02], [-5.38, -7.82, 25.89], [-14.45, -7.33, 24.79], [-8.68, -2.47, 35.73], [-8.28, -0.78, 33.57], [-9.93, -1.27, 32.42], [-8.69, -2.48, 31.27], [-8.28, -0.79, 29.14], [-8.7, -2.49, 27.0], [-9.93, -1.26, 25.85], [-8.29, -0.79, 24.73], [-5.79, -3.2, 35.73], [-5.39, -1.51, 33.57], [-7.04, -2.0, 32.42], [-5.81, -3.21, 31.27], [-5.39, -1.51, 29.14], [-5.81, -3.21, 27.01], [-7.04, -1.99, 25.87], [-5.4, -1.5, 24.72]], "relaxed_positions_A": [[-8.2, -8.83, 7.79], [-10.56, -4.12, 7.78], [-6.63, -2.18, 7.47], [-6.77, -6.9, 7.48], [-8.88, -6.34, 8.67], [-9.89, -1.62, 8.67], [-8.02, -3.68, 8.9], [-10.75, -8.41, 8.9], [-7.2, -1.06, 9.58], [-6.21, -5.79, 9.59], [-9.45, -4.86, 10.53], [-9.33, -0.13, 10.53], [-7.55, -7.89, 10.66], [-5.86, -3.16, 10.67], [-10.15, -7.2, 11.66], [-8.63, -2.47, 11.66], [-5.89, -0.55, 12.02], [-7.52, -5.28, 12.02], [-8.48, -9.34, 12.94], [-10.3, -4.61, 12.94], [-6.59, -2.77, 13.05], [-6.82, -7.49, 13.05], [-8.89, -6.75, 14.17], [-9.89, -2.02, 14.17], [-8.05, -4.01, 14.57], [-10.73, -8.74, 14.57], [-7.2, -1.27, 14.98], [-6.21, -6.0, 14.98], [-9.51, -5.26, 16.1], [-9.27, -0.53, 16.1], [-7.61, -8.15, 16.2], [-5.8, -3.42, 16.2], [-10.2, -7.5, 17.18], [-8.58, -2.77, 17.18], [-5.9, -0.88, 17.53], [-7.52, -5.61, 17.53], [-8.64, -0.2, 18.57], [-10.24, -4.91, 18.45], [-6.64, -3.06, 18.6], [-6.64, -8.1, 18.59], [-8.88, -7.02, 19.58], [-9.98, -2.27, 19.95], [-8.12, -4.3, 20.15], [-10.89, -9.11, 20.14], [-7.34, -1.65, 20.46], [-6.3, -6.39, 20.3], [-9.5, -5.61, 21.73], [-14.67, -9.05, 22.72], [-7.06, -8.22, 22.69], [-5.94, -2.95, 22.62], [-10.09, -7.86, 22.66], [-8.74, -2.59, 22.65], [-6.66, -0.28, 22.7], [-7.29, -5.33, 22.71], [-13.57, -8.83, 7.79], [-5.2, -4.12, 7.78], [-1.27, -2.18, 7.47], [-12.13, -6.9, 7.48], [-14.24, -6.34, 8.67], [-4.53, -1.62, 8.67], [-2.66, -3.68, 8.9], [-5.39, -8.41, 8.9], [-1.84, -1.06, 9.58], [-11.57, -5.79, 9.59], [-4.08, -4.86, 10.53], [-3.96, -0.13, 10.53], [-12.91, -7.89, 10.66], [-11.23, -3.16, 10.67], [-4.78, -7.2, 11.66], [-3.26, -2.47, 11.66], [-0.52, -0.55, 12.02], [-12.89, -5.28, 12.02], [-13.84, -9.34, 12.94], [-4.93, -4.61, 12.94], [-11.95, -2.77, 13.05], [-12.19, -7.49, 13.05], [-14.25, -6.75, 14.17], [-4.52, -2.02, 14.17], [-2.68, -4.01, 14.57], [-5.36, -8.74, 14.57], [-1.84, -1.27, 14.98], [-11.57, -6.0, 14.98], [-4.14, -5.26, 16.1], [-3.91, -0.53, 16.1], [-12.98, -8.15, 16.2], [-11.16, -3.42, 16.2], [-4.83, -7.5, 17.18], [-3.21, -2.77, 17.18], [-0.53, -0.88, 17.53], [-12.88, -5.61, 17.53], [-3.24, -0.26, 18.43], [-4.88, -4.89, 18.43], [-11.85, -3.09, 18.58], [-12.36, -7.85, 18.65], [-14.26, -6.99, 19.93], [-4.61, -2.31, 19.9], [-2.49, -4.38, 20.07], [-5.29, -9.07, 20.54], [-1.97, -1.72, 20.43], [-11.45, -6.37, 20.43], [-4.75, -4.62, 20.98], [-8.57, -9.13, 20.87], [-12.78, -6.75, 22.73], [-11.22, -4.19, 22.56], [-4.8, -6.47, 22.69], [-3.78, -1.16, 22.69], [-11.45, -1.49, 22.73], [-3.09, -3.82, 22.74], [-2.91, -3.92, 35.78], [-2.51, -2.23, 33.62], [-4.16, -2.71, 32.47], [-2.93, -3.92, 31.32], [-2.52, -2.23, 29.19], [-2.93, -3.92, 27.03], [-4.16, -2.72, 25.89], [-2.49, -2.23, 24.74], [-12.81, -6.83, 35.78], [-12.41, -5.14, 33.62], [-3.34, -5.62, 32.47], [-12.83, -6.83, 31.32], [-12.42, -5.14, 29.19], [-12.82, -6.82, 27.04], [-3.34, -5.61, 25.9], [-12.43, -5.13, 24.72], [-6.62, -0.28, 35.78], [-11.59, -8.05, 33.62], [-13.24, -8.53, 32.47], [-6.64, -0.29, 31.32], [-11.59, -8.05, 29.19], [-6.64, -0.29, 27.05], [-13.24, -8.55, 25.91], [-11.59, -8.03, 24.76], [-10.75, -4.65, 35.78], [-10.35, -2.95, 33.62], [-12.0, -3.44, 32.47], [-10.77, -4.65, 31.32], [-10.36, -2.96, 29.19], [-10.76, -4.65, 27.01], [-12.0, -3.44, 25.9], [-10.35, -2.93, 24.74], [-9.93, -7.56, 35.78], [-9.52, -5.86, 33.62], [-11.18, -6.35, 32.47], [-9.94, -7.56, 31.32], [-9.53, -5.87, 29.19], [-9.94, -7.54, 27.02], [-11.17, -6.33, 25.86], [-9.53, -5.86, 24.61], [-3.74, -1.01, 35.78], [-8.7, -8.77, 33.62], [-10.35, -9.26, 32.47], [-3.75, -1.01, 31.32], [-8.7, -8.78, 29.19], [-3.74, -1.01, 27.04], [-10.35, -9.25, 25.91], [-8.7, -8.77, 24.74], [-7.86, -5.37, 35.78], [-7.46, -3.68, 33.62], [-9.11, -4.17, 32.47], [-7.88, -5.38, 31.32], [-7.47, -3.68, 29.19], [-7.9, -5.38, 27.02], [-9.12, -4.17, 25.85], [-7.46, -3.66, 24.74], [-7.04, -8.28, 35.78], [-6.63, -6.59, 33.62], [-8.29, -7.08, 32.47], [-7.05, -8.29, 31.32], [-6.64, -6.6, 29.19], [-7.06, -8.29, 27.05], [-8.3, -7.06, 25.86], [-6.61, -6.61, 24.78], [-11.58, -1.74, 35.78], [-0.44, -0.04, 33.62], [-2.1, -0.53, 32.47], [-11.59, -1.74, 31.32], [-0.45, -0.05, 29.19], [-11.59, -1.73, 27.04], [-2.09, -0.52, 25.89], [-0.45, -0.02, 24.76], [-4.97, -6.1, 35.78], [-4.57, -4.41, 33.62], [-6.22, -4.89, 32.47], [-4.99, -6.11, 31.32], [-4.58, -4.41, 29.19], [-4.98, -6.1, 27.06], [-6.23, -4.89, 25.91], [-4.6, -4.42, 24.73], [-14.88, -9.01, 35.78], [-14.47, -7.32, 33.62], [-5.4, -7.8, 32.47], [-14.89, -9.02, 31.32], [-14.48, -7.32, 29.19], [-14.89, -9.02, 27.07], [-5.38, -7.81, 25.93], [-14.44, -7.31, 24.81], [-8.69, -2.46, 35.78], [-8.28, -0.77, 33.62], [-9.94, -1.26, 32.47], [-8.7, -2.47, 31.32], [-8.29, -0.78, 29.19], [-8.71, -2.48, 27.04], [-9.93, -1.25, 25.9], [-8.27, -0.8, 24.77], [-5.8, -3.19, 35.78], [-5.4, -1.5, 33.62], [-7.05, -1.98, 32.47], [-5.81, -3.2, 31.32], [-5.4, -1.5, 29.19], [-5.82, -3.19, 27.04], [-7.04, -1.99, 25.91], [-5.4, -1.49, 24.75]], "largest_force_eV_per_A": 0.017}, "notes_on_the_results": {"warnings": ["The joined cell has rearranged, moving an atom of Pd in Pd₇Se₂ by 2.4 Å, and another search could end elsewhere.", "Alone, the slab of Pd₇Se₂ has rearranged, moving an atom of Se by 1.8 Å. Its bare levels are that slab's, and the work is measured against it."]}, "run_times": ["structure search with the learned potential PET-MAD and D3 (212 atoms): 608 s on 16 vCPUs (Intel Xeon).", "r²SCAN+rVV10 relaxation of a slab in our DFT code, 7 runs (104 to 212 atoms): 188 to 3,369 s each on 16 vCPUs (AMD EPYC, Intel Xeon).", "r²SCAN+rVV10 single point of a slab in our DFT code, 3 runs (212 atoms): 495 to 807 s each on 60 vCPUs (AMD EPYC, Intel Xeon).", "r²SCAN+rVV10 single point of a slab in our DFT code, 4 runs (104 to 108 atoms): 187 to 426 s each on 16 vCPUs (AMD EPYC, Intel Xeon)."]}